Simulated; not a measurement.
{"formula": "CaMg3Al8", "space_group": "P3m1", "property": "Bader charges", "method": {"name": "r²SCAN, with Bader's analysis of the density", "program": "our DFT code", "known_error": "In our tests on over 100 crystals, our DFT code's and VASP's mean charges of an element differed by 0.01 e in the median, and by about 0.3 e at most, in perchlorates, where our DFT code's match a calculation with all the electrons."}, "notes": ["Sites are numbered by element in the order of the structure's list, and are given only where an element's atoms differ by 0.05 e or more.", "A Bader charge is not an oxidation state: in a salt it's usually smaller, and in an alloy it also counts how the atoms share the space.", "Our own script averages the atoms' charges, and gives any maximum of the density on a bond between two like atoms of a non-metal or metalloid to those atoms.", "Electrons between the atoms, as in an electride, count as an atom's unless the density has a maximum there."], "values": {"mean_charges_e": {"Ca": 1.24, "Mg": 1.51, "Al": -0.72}, "charges_of_unlike_sites_e": {"Al1": -0.78, "Al2": -0.65, "Al3": -0.65, "Al4": -0.8}, "mean_basin_volumes_Å3": {"Ca": 13.8, "Mg": 7.4, "Al": 24.1}}, "structure": {"cell": {"a": 5.473, "c": 8.827}, "sites": [["Ca", "1a", 0, 0, 0], ["Mg", "1a", 0, 0, 0.3771], ["Mg", "1b", "1/3", "2/3", 0.5009], ["Mg", "1b", "1/3", "2/3", 0.863], ["Al", "1c", "2/3", "1/3", 0.4404], ["Al", "1c", "2/3", "1/3", 0.9368], ["Al", "3d", 0.4963, 0.5037, 0.1923], ["Al", "3d", 0.8374, 0.1626, 0.6826]], "relaxed_in": "r²SCAN", "starting_structure": "a calculated one from the Alexandria database"}, "ground_state": {"method": "r²SCAN", "program": "our DFT code", "energy_above_hull_meV_per_atom": 7, "magnetic_order": "none"}, "run_times": {"this_property": ["Our DFT code, r²SCAN single point with Bader charges (12 atoms, 450 k-points): 36 s on 4 vCPUs (AMD EPYC)."]}}